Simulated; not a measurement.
{"formula": "C8H24Br3N4O4Pd", "space_group": "C2", "property": "Bader charges", "method": {"name": "r²SCAN+rVV10, with Bader's analysis of the density", "program": "our DFT code", "known_error": "In our tests on over 100 crystals, our DFT code's and VASP's mean charges of an element differed by 0.01 e in the median, and by about 0.3 e at most, in perchlorates, where our DFT code's match a calculation with all the electrons."}, "notes": ["Sites are numbered by element in the order of the structure's list, and are given only where an element's atoms differ by 0.05 e or more.", "A Bader charge is not an oxidation state: in a salt it's usually smaller, and in an alloy it also counts how the atoms share the space.", "Our own script averages the atoms' charges, and gives any maximum of the density on a bond between two like atoms of a non-metal or metalloid to those atoms.", "Electrons between the atoms, as in an electride, count as an atom's unless the density has a maximum there."], "structure": {"cell": {"a": 21.85, "b": 5.157, "c": 7.386, "beta": 99.66}, "sites": [["N", "4c", 0.0707, 0, 0.8475], ["N", "4c", 0.0726, 0.9992, 0.2176], ["H", "4c", 0.0635, 0.1341, 0.7432], ["H", "4c", 0.0658, 0.8671, 0.3164], ["H", "4c", 0.072, 0.8204, 0.7883], ["H", "4c", 0.0753, 0.1796, 0.2776], ["H", "4c", 0.1322, 0.7213, 0.1374], ["H", "4c", 0.1346, 0.2689, 0.9819], ["H", "4c", 0.1626, 0.624, 0.7593], ["H", "4c", 0.1801, 0.041, 0.7361], ["H", "4c", 0.1842, 0.9212, 0.427], ["H", "4c", 0.1703, 0.3497, 0.392], ["H", "4c", 0.2287, 0.0317, 0.9529], ["H", "4c", 0.2296, 0.9294, 0.2508], ["Pd", "2a", 0, 1.0001, 0], ["C", "4c", 0.1315, 0.0581, 0.9665], ["C", "4c", 0.1318, 0.9322, 0.153], ["C", "4c", 0.1849, 0.9613, 0.8754], ["C", "4c", 0.1882, 1.0097, 0.2945], ["O", "4c", 0.1869, 0.6865, 0.8739], ["O", "4c", 0.1966, 0.2817, 0.3091], ["Br", "2a", 0, 0.4999, 0], ["Br", "4c", 0.0877, 0.4935, 0.5325]], "relaxed_in": "r²SCAN+rVV10", "starting_structure": "a measured one from the Crystallography Open Database"}, "values": {"mean_charges_e": {"N": -1.07, "H": 0.27, "Pd": 0.93, "C": 0.41, "O": -1.16, "Br": -0.62}, "charges_of_unlike_sites_e": {"H1": 0.44, "H2": 0.44, "H3": 0.44, "H4": 0.44, "H5": 0.08, "H6": 0.08, "H7": 0.58, "H8": 0.03, "H9": 0.03, "H10": 0.58, "H11": 0.1, "H12": 0.06, "C1": 0.3, "C2": 0.3, "C3": 0.51, "C4": 0.53, "Br1": -0.42, "Br2": -0.72}, "mean_basin_volumes_Å3": {"N": 11.5, "H": 4.7, "Pd": 13.4, "C": 6.9, "O": 16.8, "Br": 37.3}}, "ground_state": {"method": "r²SCAN+rVV10", "program": "our DFT code", "energy_above_hull_meV_per_atom": 160, "magnetic_order": "none"}, "notes_on_the_results": {"notes": ["The remaining notes are on the crystal's structure and ground state.", "The ground state's Fermi level lies about 1.7 eV below a gap of about 2.5 eV, with 3 holes between them for every 44 atoms."]}, "run_times": {"this_property": ["Our DFT code, r²SCAN+rVV10 single point with Bader charges (44 atoms, 240 k-points): 51 s on 16 vCPUs (AMD EPYC)."]}}